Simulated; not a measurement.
{"formula": "Sc2Mg3Zr", "space_group": "P4/mmm", "property": "magnetic moments under pressure", "method": {"name": "r²SCAN, from cells of slightly less and more volume with the shape and atoms relaxed, at 0 K", "program": "dft", "known_error": "In our tests of r²SCAN on three strongly magnetic metals, the net moment's fall with pressure was within 12% of the measured one in two of them, but three times too small in YFe₂, and in 29 crystals whose d ln m/d ln V was 1 or more, another meta-GGA found no magnetic order in half, and typically differed by a factor of two in the rest."}, "caution": "The crystal's structure or ground state is in some doubt; see the notes after the results.", "structure": {"cell": {"a": 3.531, "c": 10.948}, "sites": [["Sc", "2g", 0, 0, 0.1736], ["Mg", "1c", 0.5, 0.5, 0], ["Mg", "2h", 0.5, 0.5, 0.3373], ["Zr", "1b", 0, 0, 0.5]], "relaxed_in": "r²SCAN", "starting_structure": "a calculated one from the Alexandria database"}, "values": {"log_moment_slope_with_log_volume": 0.98, "hydrostatic_bulk_modulus_GPa": 58.3}, "ground_state": {"method": "r²SCAN", "program": "dft", "energy_above_hull_meV_per_atom": 54, "magnetic_order": "ferromagnetic", "kind_of_order_is_decided_in_this_method": false}, "notes_on_the_results": {"notes": ["With 2% less and more volume (steps of 0.02 in ln V), and the shape and atoms relaxed, in the same magnetic order, the pressure changes by +1.21 and −1.12 GPa, which is a bulk modulus of 58.3 GPa. Each 1% of volume changes a by 0.33% and c by 0.33%.", "The integral of the spin density's size, which is 0.09 μB per atom, changes by −1.77% when squeezed and by +2.16% when stretched, so d ln m/d ln V is 0.98. The net moment changes by +0.008 and −0.008 μB per formula unit.", "The remaining notes are on the crystal's structure and ground state.", "The magnetic order is undecided, since the lowest states are too close to rank with confidence. DFT often gives a metal weak moments that the real one lacks, so this one's may not be real."]}, "run_times": {"this_property": ["r²SCAN relaxation in a fixed cell, 5 runs (6 atoms, 600 k-points, spin-polarised): from 8 s (1 step) to 46 s (3 steps) on 16 vCPUs, summing to 2.0 min."]}}